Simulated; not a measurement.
{"title": "A matched pair for the selective deposition of HfO₂: HfCl₄, with BuPO₃H₂ as the inhibitor, on Cu(111) and on HfO₂", "precursor": "HfCl₄ [hafnium tetrachloride]", "inhibitor": "BuPO₃H₂ [butylphosphonic acid]", "co-reactant": "H₂O [water]", "series": ["Selective deposition: each precursor, after BuPO₃H₂ [butylphosphonic acid], on two surfaces. The first is bare Cu(111), and the second is amorphous HfO₂ with 6.7 OH per nm²", "Selective deposition: HfCl₄ [hafnium tetrachloride], after each inhibitor, on two surfaces. The first is bare Cu(111), and the second is amorphous HfO₂ with 6.7 OH per nm²", "Selective deposition: HfCl₄ [hafnium tetrachloride], after BuPO₃H₂ [butylphosphonic acid], on two surfaces. The first is bare Cu(111), and the second is each member in turn"], "method": "Plane-wave PAW DFT, on periodic slabs. Learned potentials quenched any glass and proposed the poses and paths, and r²SCAN+rVV10 refined the lowest, so it gives the structures, bond lengths and charges. The other functionals' energies are single points on those structures, with hybrids only where the slab has a gap. A lower pose or path may exist, and only a few sorts of first reaction were searched. On a layer those were up to three sorts at what is left of the surface, and one attack on the inhibitor.", "known_errors": "Such calculations failed our test of whether they predict a measured selectivity. A kinetic rule, which we fixed beforehand, turned their energies into a call of growth on one surface, on the other, or with no selectivity. It was right for 22 of 50 published cases (44%), where always saying “no selectivity” is right for 25. Of the 25 selective cases it got 6 and had 3 backwards, and it called 9 of the other 25 selective. Where all the functionals agreed it was right for 19 of 38. On 24 further cases it got 11, as does that same guess. This tests the slabs, the energies and that rule together, and says nothing of any one energy's accuracy. The simpler comparisons of rates that are given here weren't tested themselves, and neither they nor the methods' agreement should be read as a forecast of whether or where a film grows. Each surface is one small, ideal patch, which is taken to stay as it is. A rate is that of the most reactive site that was found, however scarce, so a face with few such sites can seem as reactive as one with many. Steps, grain boundaries, dirt, later reactions, the precursor's decomposition in the gas and the growth of nuclei are left out, so a ratio of first steps' rates isn't a film's selectivity. This method's transition states missed our check against measurements: r²SCAN+rVV10 put 18 of 19, mostly of small molecules on silicon and metals, lower against the gas than experiments do, and was off by 0.38 eV on average (76% of their mean size, or 3.7 decades in a rate at 250 °C), and rev-vdW-DF2 by 0.30 eV (59%). A second check judged r²SCAN+rVV10's mean errors by pass marks that we fixed beforehand. Its measurements are mostly of small molecules, and its desorptions mostly of weakly bound ones, near 200 K. The 55 free-energy barriers to desorption from metals were 22% off, mostly too high, which passes, but is no better than guessing one value for all (rev-vdW-DF2 was 30% off, mostly too low, and misses). Without Au and Ag r²SCAN+rVV10's error is 32%, which would miss. The 31 on bare oxides and graphite were 18% off, which passes (rev-vdW-DF2 was 29% off, and misses). The 20 prefactors of desorption were 1.5 decades off, mostly too high, which only just passes, but is no better than guessing one value for all. The 16 free-energy barriers to a first reaction on metals were 26% off, mostly too low, which misses (rev-vdW-DF2 was 26% off, mostly too low, and misses). The 14 free-energy barriers to a layer's decomposition on metals were 51% off, mostly too high, which misses, and is no better than guessing one value for all (rev-vdW-DF2 was 50% off, and misses). The worst was four times too high, in a perfect layer that left its fragments no free site, and 3 more layers gave no value. The 10 chances that a precursor reacts at a collision were 4.2 decades off, too high in 8, which misses, and is no better than guessing one value for all (rev-vdW-DF2 was 4.0 decades off, too high in 8, and misses). About half of those references are our estimates from the dose that saturates a face, whereas the calculation is for its best site. The 12 chances that H₂ or CH₄ reacts at a collision with a metal were 1.6 decades off, too high in 12, which passes (rev-vdW-DF2 was 1.0 decades off, too high in 10, and passes). The 43 full layers' densities were 27% off, which misses. On metals the outcome was right for 42 of 43 molecules that react on heating, and 18 of 27 that leave whole, which misses. Another 5 of its slowest cases hadn't ended. No rate was checked for a precursor of Mo, Ru or Hf, on a native oxide, or for any precursor on a layer.", "definitions": "Energies are electronic ones, in eV, with no zero-point term. A binding energy, a top and a reaction energy count from the surface and the molecule apart, and are negative where they lie lower. A reaction's top is its highest saddle, or what stands in for one, and its products may lie higher still. Its barrier is that top above the whole molecule's bound state, as it's given. No barrier was searched between that state and the gas or a path's start, so the desorption barrier is taken as the binding's size. A reaction's values are those of the site where its path was followed, and its product may lie lower at another. A table of the fastest reaction's rates takes each method's own fastest at each temperature. But on a layer each reaction's way in from the gas was followed too, and gives the top where it's the harder step. A layer's loss counts from the intact layer, with any co-reactant apart. It's that of one of the better-held molecules, so a weaker one may go sooner, and the last ones later. A method that has no value for it is given r²SCAN+rVV10's in the fates. Those and the uptakes are a freshly dosed layer's, before any co-reactant. A star marks what is bound to the surface, and ·H a molecule or ligand that has taken up a hydrogen.", "rates": {"about": "Rates are by transition-state theory, from each named method's energies on r²SCAN+rVV10's structures, with a value for each temperature. The spread is the range of the methods' logarithms. rev-vdW-DF2 and optB88-vdW are close kin, so their agreement shows little. Gases are ideal, with their translation, rigid rotation, symmetry number and spin. Calculated vibrations are r²SCAN+rVV10's harmonic ones, of the whole molecule and of the surface's light atoms that it engages. A small imaginary one counts as real, and any under 50 cm⁻¹ is raised to that. Vibrations from the clean face are r²SCAN+rVV10's harmonic ones for the same sort of state without the inhibitor, so they leave out any entropy that crowding takes. Estimated vibrations come from a rule of ours, which turns a gas's rigid motions into soft vibrations and is fitted to calculated ones, so their prefactors are only typical ones. On 919 calculated states, most of them outside that fit, it misses the free energy's thermal part by 12% on average (about 13-fold in a rate at 280 °C), and by far more with bulky ligands, so it's shifted to match a like calculated state where there is one. Every site is taken to cover 0.2 nm², to match the calculated one, to ignore its neighbours and to trap each molecule that strikes it while it's empty. Desorption follows from that by detailed balance. “At once” marks a constant over kT/h, about 10¹³ s⁻¹, where this theory fails and no spread is given. A reaction's rate is how fast an unreacted site is converted for good, if that were its only reaction. A product can fall back until its by-product leaves, or until a further step uses it up, which is assumed to take a second. Only the time that a site spends unreacted is counted, so a rate can exceed that step's. A reaction with no barrier, whose product lies below the bound molecule, is taken straight from the gas, with no wait as that molecule, so its rate is an upper limit. A layer's group that leaves as a molecule counts as lost only once it's in the gas. An H atom that splits off an arriving molecule on a metal is assumed not to return. The rate includes the wait for a molecule, so it can't exceed the collisions, and methods that all reach that limit may still differ on the barrier. Tunnelling, other conformers and a weakly bound molecule's free gliding are left out, so the spread isn't the whole error. These are single steps on an ideal face, and not rates of growth.", "celsius": [150, 250, 350], "pressures_Pa": {"precursor": 10, "inhibitor": 100, "co-reactant": 100}}, "surfaces": {"Cu(111)": {"is": "bare Cu(111)", "work_function_eV": {"r²SCAN+rVV10": 4.93}}, "HfO₂": {"is": "amorphous HfO₂ with 6.7 OH per nm²", "note": "This is one patch of 1.2 nm² of one glass, whose sites differ from each other and from other patches'.", "slab's_band_edges_from_the_vacuum_eV": {"r²SCAN+rVV10": {"highest_filled": -5.69, "lowest_empty": -1.4}, "HSE06-D3(BJ)": {"highest_filled": -6.39, "lowest_empty": -1.07}}}}, "precursor_on_the_clean_surfaces": {"Cu(111)": {"cell": "0.88 nm², 64 atoms before the gas, 4×4 k-points and 510 eV", "whole_molecule": {"held_by": "4 bonds between its Hf and the face's Cu and 3 bonds between its Cl and the face's Cu", "shortest_distances_Å": {"its Hf to the face's Cu": 2.51, "its Cl to the face's Cu": 2.43}, "its_most_stretched_bond": "Hf–Cl, by 8%", "bader_charge_of_the_bound_molecule_e": -0.3, "binding_energy_eV": {"r²SCAN+rVV10": -1.24, "rev-vdW-DF2": -0.72, "optB88-vdW": -0.78, "spread": "0.52 eV (42%)"}, "vibrations": "calculated", "desorption": {"log10_prefactor_per_second_at_250_C": 16.5, "log10_rate_constant_per_second": {"r²SCAN+rVV10": [3.0, 5.6, 7.4], "rev-vdW-DF2": [9.2, 10.6, 11.6], "optB88-vdW": [8.5, 10.1, 11.1], "spread": [6.2, 5.0, 4.2]}}}, "fastest_reaction_by_r²SCAN+rVV10_at_250_C": {"equation": "HfCl₄ → HfCl₃* + Cl*", "doubts": ["Some of these results are doubtful; see the notes after them."], "sort": "scission of its Hf–Cl bond", "lengths_at_its_top_Å": {"Hf–Cl, parting": 2.95}, "bader_charge_of_the_gas's_atoms_at_its_end_e": -0.21, "reaction_energy_eV": {"r²SCAN+rVV10": -1.19, "rev-vdW-DF2": -0.71, "optB88-vdW": -0.77, "spread": "0.48 eV (40%)"}, "vibrations": "calculated", "log10_prefactor_per_second_at_250_C": 12.8, "notes_on_the_results": {"doubts": ["By r²SCAN+rVV10 at 250 °C its product mostly falls back, so its rate rests on the assumed further step, and would be higher if that is quicker, as when its parts move apart on the metal or one of them desorbs."]}}}, "HfO₂": {"cell": "1.19 nm², 105 atoms before the gas, 1×1 k-points and 540 eV", "whole_molecule": {"held_by": "2 bonds between its Hf and the face's O, 1 bond between its Cl and the face's Hf and 2 hydrogen bonds between its Cl and the face's H", "shortest_distances_Å": {"its Hf to the face's O": 2.13, "its Cl to the face's Hf": 2.75, "its Cl to the face's H": 2.24}, "its_most_stretched_bond": "Hf–Cl, by 9%", "bader_charge_of_the_bound_molecule_e": -0.12, "binding_energy_eV": {"r²SCAN+rVV10": -2.85, "rev-vdW-DF2": -2.36, "optB88-vdW": -2.59, "HSE06-D3(BJ)": -3.03, "ωB97M-V": -3.01, "spread": "0.67 eV (24%)"}, "vibrations": "calculated", "desorption": {"log10_prefactor_per_second_at_250_C": 17.6, "log10_rate_constant_per_second": {"r²SCAN+rVV10": [-15.0, -8.7, -4.5], "rev-vdW-DF2": [-9.2, -4.1, -0.6], "optB88-vdW": [-11.9, -6.3, -2.5], "HSE06-D3(BJ)": [-17.2, -10.5, -6.0], "ωB97M-V": [-16.9, -10.3, -5.9], "spread": [8.0, 6.4, 5.4]}}}, "fastest_reaction_by_r²SCAN+rVV10_at_250_C": {"equation": "O–H* + HfCl₄ → O–HfCl₃* + HCl", "sort": "exchange of its Cl with the face's O–H", "lengths_at_its_top_Å": {"O–H, parting": 1.39, "H–Cl, forming": 1.43, "Hf–O, forming": 1.88}, "reaction_energy_with_the_by_product_in_the_gas_eV": {"r²SCAN+rVV10": -1.53, "rev-vdW-DF2": -1.23, "optB88-vdW": -1.38, "HSE06-D3(BJ)": -1.68, "ωB97M-V": -1.65, "spread": "0.45 eV (29%)"}, "desorption_barrier_of_the_by_product_eV": {"r²SCAN+rVV10": 0.39, "rev-vdW-DF2": 0.37, "optB88-vdW": 0.41, "HSE06-D3(BJ)": 0.42, "ωB97M-V": 0.34, "spread": "0.08 eV (21%)"}, "vibrations": "calculated", "log10_prefactor_per_second_at_250_C": 12.5}, "other_reactions": [{"equation": "HfCl₄ → HfCl₃* + Cl*", "r²SCAN+rVV10": {"reaction_energy_eV": -2.65}, "notes_on_the_results": {"doubts": ["At 250 °C its product mostly falls back."]}}]}}, "inhibitor_on_the_clean_surfaces": {"Cu(111)": {"cell": "1.48 nm², 108 atoms before the gas, 3×3 k-points and 540 eV", "whole_molecule": {"held_by": "1 bond between its O and the face's Cu", "shortest_distances_Å": {"its O to the face's Cu": 2.03}, "bader_charge_of_the_bound_molecule_e": -0.06, "binding_energy_eV": {"r²SCAN+rVV10": -1.35, "rev-vdW-DF2": -1.03, "optB88-vdW": -1.18, "spread": "0.32 eV (24%)"}, "vibrations": "calculated", "desorption": {"log10_prefactor_per_second_at_250_C": 18.6, "log10_rate_constant_per_second": {"r²SCAN+rVV10": [3.2, 6.1, 8.1], "rev-vdW-DF2": [7.0, 9.2, 10.7], "optB88-vdW": [5.2, 7.8, 9.5], "spread": [3.8, 3.1, 2.6]}}}, "fastest_reaction_by_r²SCAN+rVV10_at_250_C": {"equation": "BuPO₃H₂ → O₂P(OH)Bu* + H*, by O–H scission", "doubts": ["Some of these results are doubtful; see the notes after them."], "sort": "scission of its O–H bond", "lengths_at_its_top_Å": {"O–H, parting": 1.41}, "bader_charge_of_the_gas's_atoms_at_its_end_e": -0.98, "vibrations": "calculated", "log10_prefactor_per_second_at_250_C": 13.1, "notes_on_the_results": {"doubts": ["By r²SCAN+rVV10 at 250 °C its H could return within a second, so its rate holds only if that H is carried off.", "Its reaction energy is that of a lower form of the product, to which no way was calculated."]}}, "other_reactions": [{"equation": "BuPO₃H₂ → C₄H₁₀O₃P* + H*, by C–H scission", "doubts": ["Some of these results are doubtful; see the notes after them."], "notes_on_the_results": {"doubts": ["Its reaction energy is that of a lower form of the product, to which no way was calculated."]}}]}, "HfO₂": {"cell": "1.19 nm², 105 atoms before the gas, 1×1 k-points and 540 eV", "whole_molecule": {"held_by": "1 bond between its O and the face's Hf and 2 hydrogen bonds between its H and the face's O", "shortest_distances_Å": {"its O to the face's Hf": 2.17, "its H to the face's O": 1.44}, "its_most_stretched_bond": "O–H, by 10%", "bader_charge_of_the_bound_molecule_e": -0.06, "binding_energy_eV": {"r²SCAN+rVV10": -2.2, "rev-vdW-DF2": -1.91, "optB88-vdW": -2.15, "HSE06-D3(BJ)": -2.32, "ωB97M-V": -2.15, "spread": "0.41 eV (19%)"}, "vibrations": "calculated", "desorption": {"log10_prefactor_per_second_at_250_C": 20.8, "log10_rate_constant_per_second": {"r²SCAN+rVV10": [-5.4, -0.3, 3.0], "rev-vdW-DF2": [-1.9, 2.5, 5.4], "optB88-vdW": [-4.8, 0.1, 3.4], "HSE06-D3(BJ)": [-6.8, -1.5, 2.1], "ωB97M-V": [-4.7, 0.2, 3.5], "spread": [4.9, 4.0, 3.3]}}}, "fastest_reaction_by_r²SCAN+rVV10_at_250_C": {"equation": "OH* + BuPO₃H₂ → O₂P(OH)Bu* + H₂O", "doubts": ["Some of these results are doubtful; see the notes after them."], "sort": "condensation of its O–H with the face's O–H group", "lengths_at_its_top_Å": {"O–H, parting": 1.61, "H–O, forming": 0.99, "Hf–O, forming": 2.83}, "vibrations": "calculated and estimated", "log10_prefactor_per_second_at_250_C": 12.7, "notes_on_the_results": {"doubts": ["Another proposed path, which might be lower, came to nothing in DFT.", "One of its bonds parts where no saddle was located, so its saddle is that of another stage."]}}, "other_reactions": [{"equation": "BuPO₃H₂ → PC₄H₁₀O₃* + H*", "notes_on_the_results": {"doubts": ["No barrier was found."]}}, {"equation": "BuPO₃H₂ → O₂P(OH)Bu* + H*, by O–H scission", "doubts": ["Some of these results are doubtful; see the notes after them."], "notes_on_the_results": {"doubts": ["At 250 °C its product mostly falls back.", "Another proposed path, which might be lower, came to nothing in DFT."]}}]}}, "inhibitor_layers": {"Cu(111)": {"form": "a layer of PC₄H₁₀O₃ from BuPO₃H₂, held by O–Cu bonds (BuPO₃H₂ → PC₄H₁₀O₃* + ½ H₂)", "molecules_in_the_cell": 8, "molecules_per_nm2": 5.4, "height_Å": 8.6, "bonds_to_the_face": {"O–Cu": {"for_each_molecule": 2.2, "mean_Å": 2.08}}, "share_of_the_face_hidden_from_above": 1.0, "widest_opening_from_above_Å": 0.0, "widest_opening_with_one_missing_Å": 1.6, "energy_of_adding_the_first_eV": {"r²SCAN+rVV10": -1.5, "rev-vdW-DF2": -1.01, "optB88-vdW": -1.19, "spread": "0.49 eV (33%)"}, "loss_by_heat": {"equation": "C₄H₁₀O₃P* → C₄H₁₀O₂P* + O*", "doubts": ["An acid's layer on a metal may also decompose by C–H scission, which wasn't searched, and so may go far sooner than this.", "Some of these results are doubtful; see the notes after them."], "reaction_energy_eV": {"r²SCAN+rVV10": 2.04, "rev-vdW-DF2": 2.04, "optB88-vdW": 2.11, "spread": "0.07 eV (3%)"}, "vibrations": "calculated and estimated", "notes_on_the_results": {"doubts": ["By r²SCAN+rVV10 at 250 °C its product mostly falls back, so its rate of crossing is an upper limit on its decomposing by this path.", "In C₄H₁₀O₃P* → C₄H₁₀O₂P* + O* nothing was followed to the gas. Its products lie where the path ended, which may be far above their lowest places. So the molecule may decompose nearly as fast as it crosses that top.", "At the top of C₄H₁₀O₃P* → C₄H₉* + HO₃P* one of the face's Cu atoms is pulled 2.8 Å out of it. The top's energy includes that, so it isn't the reaction's on a flat face."]}}, "loss_by_H₂O": {"equation": "C₄H₁₀O₃P* + H₂O → BuPO₃H₂ + OH*", "doubts": ["Some of these results are doubtful; see the notes after them."], "note": "In r²SCAN+rVV10 its top is crossed far faster than this, and the rate is set by the escape of what leaves.", "reaction_energy_with_the_by_product_adsorbed_eV": {"r²SCAN+rVV10": 0.1, "rev-vdW-DF2": 0.28, "optB88-vdW": 0.27, "spread": "0.18 eV (180%)"}, "reaction_energy_with_the_by_product_in_the_gas_eV": {"r²SCAN+rVV10": 1.71, "rev-vdW-DF2": 1.5, "optB88-vdW": 1.9, "spread": "0.40 eV (23%)"}, "vibrations": "calculated", "notes_on_the_results": {"doubts": ["This is of H₂O's binding. The face has rearranged under the bound molecule, in that 2 of its Cu–O bonds parted. The binding includes that, and no barrier to it was searched for.", "The layer is crowded, in that its weakest molecule gains 0.6 eV less than a lone one in r²SCAN+rVV10. Any one molecule's loss can relieve that, so a fast loss may only thin the layer."]}}}, "HfO₂": {"form": "a layer of PC₄H₁₀O₃ from BuPO₃H₂, held by O–Hf bonds, in place of some of the face's OH (BuPO₃H₂ + OH* → PC₄H₁₀O₃* + H₂O)", "doubts": ["Some of these results are doubtful; see the notes after them."], "molecules_in_the_cell": 4, "molecules_per_nm2": 3.3, "height_Å": 5.4, "bonds_to_the_face": {"O–Hf": {"for_each_molecule": 2.0, "mean_Å": 2.19}}, "hydrogen_bonds": {"the face's O–H to its O": {"for_each_molecule": 0.5, "mean_Å": 2.08}, "its O–H to the face's O": {"for_each_molecule": 0.5, "mean_Å": 1.73}}, "share_of_the_face_hidden_from_above": 0.93, "widest_opening_from_above_Å": 1.6, "widest_opening_with_one_missing_Å": 3.3, "face's_protons_left_in_the_cell": {"O–H": 4}, "energy_of_adding_the_first_eV": {"r²SCAN+rVV10": -2.15, "rev-vdW-DF2": -1.81, "optB88-vdW": -2.03, "HSE06-D3(BJ)": -2.25, "ωB97M-V": -2.28, "spread": "0.47 eV (22%)"}, "loss_by_heat": {"equation": "C₄H₁₀O₃P* + H* → BuPO₃H₂", "doubts": ["Some of these results are doubtful; see the notes after them."], "note": "In r²SCAN+rVV10 its top is crossed far faster than this, and the rate is set by the escape of what leaves.", "reaction_energy_with_the_by_product_in_the_gas_eV": {"r²SCAN+rVV10": 4.0, "rev-vdW-DF2": 3.52, "optB88-vdW": 3.91, "HSE06-D3(BJ)": 4.0, "ωB97M-V": 4.18, "spread": "0.66 eV (16%)"}, "vibrations": "calculated and estimated", "notes_on_the_results": {"doubts": ["Its top has no imaginary vibration among the atoms that were moved, so it's very flat, or needs more of the face to move.", "The layer is crowded, in that its weakest molecule gains up to 0.8 eV less than a lone one in r²SCAN+rVV10. Any one molecule's loss can relieve that, so a fast loss may only thin the layer."]}}, "loss_by_H₂O": {"equation": "C₄H₁₀O₃P* + H₂O → BuPO₃H₂ + OH*", "doubts": ["Some of these results are doubtful; see the notes after them."], "note": "In r²SCAN+rVV10 its top is crossed far faster than this, and the rate is set by the escape of what leaves.", "reaction_energy_with_the_by_product_adsorbed_eV": {"rev-vdW-DF2": 0.0, "optB88-vdW": -0.08, "HSE06-D3(BJ)": 0.04, "ωB97M-V": -0.06}, "reaction_energy_with_the_by_product_in_the_gas_eV": {"r²SCAN+rVV10": 2.16, "rev-vdW-DF2": 1.96, "optB88-vdW": 2.25, "HSE06-D3(BJ)": 2.34, "ωB97M-V": 2.32, "spread": "0.38 eV (18%)"}, "vibrations": "calculated", "notes_on_the_results": {"doubts": ["Its saddle is very loose, or another motion's.", "This is of H₂O's binding. The face has rearranged under the bound molecule, in that 1 of its Hf–O bonds parted. The binding includes that, and no barrier to it was searched for.", "The layer is crowded, in that its weakest molecule gains up to 0.8 eV less than a lone one in r²SCAN+rVV10. Any one molecule's loss can relieve that, so a fast loss may only thin the layer."]}}, "notes_on_the_results": {"doubts": ["A proton moved as the first molecule relaxed, so that its energy is that of PC₄H₉O₃, and not quite its equation's.", "Its first molecule's energy is -2.15 eV in r²SCAN+rVV10, where the separate calculation of its reactions on the clean face gave -1.65, at another site or in another pose or cell."]}}}, "precursor_on_a_full_layer": {"Cu(111)": {"cell": "1.48 nm², with 252 atoms in the slab and its layer, 2×2 k-points and a cutoff of 540 eV", "whole_molecule": {"held_by": "no bond or hydrogen bond, going by distances", "shortest_distances_Å": {"its Hf to an inhibitor's H": 2.98}, "height_of_its_Hf_above_the_undisturbed_layer's_highest_heavy_atom_Å": 3.2, "bader_charge_of_the_bound_molecule_e": 0.0, "binding_energy_eV": {"r²SCAN+rVV10": -0.32, "rev-vdW-DF2": -0.27}, "vibrations": "estimated", "desorption": {"log10_rate_constant_per_second": {"r²SCAN+rVV10": ["at once", "at once", "at once"], "rev-vdW-DF2": ["at once", "at once", "at once"], "optB88-vdW": [12.7, "at once", "at once"]}}}}, "HfO₂": {"cell": "1.19 nm², with 169 atoms in the slab and its layer, 1×1 k-points and a cutoff of 540 eV", "doubts": ["Some of these results are doubtful; see the notes after them."], "whole_molecule": {"held_by": "bonding of its Hf to an inhibitor's O, hydrogen bonding of its Cl to an inhibitor's H and hydrogen bonding of its Cl to the face's H", "shortest_distances_Å": {"its Cl to an inhibitor's H": 1.97, "its Hf to an inhibitor's O": 2.03}, "height_of_its_Hf_above_the_undisturbed_layer's_highest_heavy_atom_Å": -1.0, "bader_charge_of_the_bound_molecule_e": -0.07, "binding_energy_eV": {"r²SCAN+rVV10": -1.3, "rev-vdW-DF2": -0.95, "optB88-vdW": -1.25, "HSE06-D3(BJ)": -1.36, "ωB97M-V": -1.57, "spread": "0.62 eV (48%)"}, "vibrations": "estimated", "desorption": {"log10_prefactor_per_second_at_250_C": 17.5, "log10_rate_constant_per_second": {"r²SCAN+rVV10": [2.8, 5.6, 7.5], "rev-vdW-DF2": [7.0, 9.0, 10.4], "optB88-vdW": [3.3, 6.0], "HSE06-D3(BJ)": [2.0, 5.0, 7.0], "ωB97M-V": [-0.5, 3.0, 5.3]}}}, "fastest_reaction_by_r²SCAN+rVV10_at_250_C": {"equation": "[C₄H₁₀O₃P]H* + HfCl₄ → [C₄H₁₀O₃P]HfCl₃* + HCl, where the inhibitor's group is in square brackets", "doubts": ["Some of these results are doubtful; see the notes after them."], "sort": "an attack at the inhibitor's own O–H", "lengths_at_its_top_Å": {"O–H, parting": 1.38, "H–Cl, forming": 1.44, "Hf–O, forming": 2.2}, "reaction_energy_with_the_by_product_in_the_gas_eV": {"r²SCAN+rVV10": -0.67, "rev-vdW-DF2": -0.46, "optB88-vdW": -0.7, "HSE06-D3(BJ)": -0.82, "ωB97M-V": -0.96, "spread": "0.50 eV (75%)"}, "vibrations": "calculated and estimated", "log10_prefactor_per_second_at_250_C": 13.1, "notes_on_the_results": {"doubts": ["Its saddle wasn't followed down to the reactants and the products."]}}, "other_reactions": [{"equation": "O–H* + HfCl₄ → O–HfCl₃* + HCl", "doubts": ["Some of these results are doubtful; see the notes after them."], "r²SCAN+rVV10": {"reaction_energy_with_the_by_product_in_the_gas_eV": -0.67}, "notes_on_the_results": {"doubts": ["Other bonds changed too, or an inhibitor was pushed up, and the energies include that."]}}], "notes_on_the_results": {"doubts": ["The whole precursor also has a lower state between the inhibitors. In r²SCAN+rVV10 it lies at -1.39 eV from the gas, and a held structure on that way in at -0.32. The rates don't wait in it, and so may be too high where it's cool."]}}}, "precursor_on_a_layer_with_one_molecule_missing": {"Cu(111)": {"cell": "1.48 nm², with 234 atoms in the slab and its layer, 2×2 k-points and a cutoff of 540 eV", "not_searched": ["The products of an attack at the O that anchors the inhibitor, with a ligand going to the face's Cu didn't keep their bonds as DFT relaxed them."], "whole_molecule": {"held_by": "no bond or hydrogen bond, going by distances", "shortest_distances_Å": {"its Hf to an inhibitor's H": 3.22}, "height_of_its_Hf_above_the_undisturbed_layer's_highest_heavy_atom_Å": 1.3, "bader_charge_of_the_bound_molecule_e": 0.01, "binding_energy_eV": {"r²SCAN+rVV10": -0.49, "rev-vdW-DF2": -0.41, "optB88-vdW": -0.65, "spread": "0.24 eV (49%)"}, "vibrations": "estimated", "desorption": {"log10_prefactor_per_second_at_250_C": 16.5, "log10_rate_constant_per_second": {"r²SCAN+rVV10": [12.0, 12.9, "at once"], "rev-vdW-DF2": ["at once", "at once", "at once"], "optB88-vdW": [10.1, 11.3, 12.2]}}}, "notes_on_the_results": {"doubts": ["The search met a form of the layer that lies 0.76 eV below the one that it was given, and its energies count from that.", "The search took the layer to a still lower form. Relaxed alone in r²SCAN+rVV10, it lies 0.07 eV lower for the bound precursor, and that energy counts from it. No barrier to the layer's change was calculated."]}}, "HfO₂": {"cell": "1.19 nm², with 153 atoms in the slab and its layer, 1×1 k-points and a cutoff of 540 eV", "doubts": ["Some of these results are doubtful; see the notes after them."], "whole_molecule": {"held_by": "bonding of its Hf to an inhibitor's O, bonding of its Hf to an inhibitor's P and hydrogen bonding of its Cl to the face's H", "shortest_distances_Å": {"its Hf to an inhibitor's P": 2.88, "its Hf to an inhibitor's O": 2.17}, "height_of_its_Hf_above_the_undisturbed_layer's_highest_heavy_atom_Å": -2.6, "bader_charge_of_the_bound_molecule_e": -0.11, "binding_energy_eV": {"r²SCAN+rVV10": -1.84, "rev-vdW-DF2": -1.52, "optB88-vdW": -1.82, "HSE06-D3(BJ)": -1.96, "ωB97M-V": -2.09, "spread": "0.57 eV (31%)"}, "vibrations": "estimated", "desorption": {"log10_prefactor_per_second_at_250_C": 18.2, "log10_rate_constant_per_second": {"r²SCAN+rVV10": [-3.5, 0.6, 3.5], "rev-vdW-DF2": [0.3, 3.8, 6.1], "optB88-vdW": [-3.4, 0.8, 3.6], "HSE06-D3(BJ)": [-5.0, -0.6, 2.4], "ωB97M-V": [-6.5, -1.7, 1.5], "spread": [6.8, 5.5, 4.6]}}}, "fastest_reaction_by_r²SCAN+rVV10_at_250_C": {"equation": "O–H* + HfCl₄ → O–HfCl₃* + HCl", "doubts": ["Some of these results are doubtful; see the notes after them."], "sort": "exchange of its Cl with the face's O–H", "lengths_at_its_top_Å": {"O–H, parting": 2.07, "H–Cl, forming": 1.3, "Hf–O, forming": 2.09}, "reaction_energy_with_the_by_product_in_the_gas_eV": {"r²SCAN+rVV10": -1.24, "rev-vdW-DF2": -0.98, "optB88-vdW": -1.17, "HSE06-D3(BJ)": -1.43, "ωB97M-V": -1.49, "spread": "0.51 eV (41%)"}, "vibrations": "from the clean face and estimated", "log10_prefactor_per_second_at_250_C": 13.1, "notes_on_the_results": {"doubts": ["Its saddle wasn't followed down to the reactants and the products.", "In DFT its products didn't keep the equation's bonds while they lay together on the surface, so only their energy apart is given."]}}, "other_reactions": [{"equation": "HfCl₄ → HfCl₃* + Cl*", "doubts": ["Some of these results are doubtful; see the notes after them."], "notes_on_the_results": {"doubts": ["At 250 °C its product mostly falls back.", "Its saddle wasn't followed down to the reactants and the products."]}}, {"equation": "[C₄H₉O₃P]H* + HfCl₄ → [C₄H₉O₃P]HfCl₃* + HCl, where the inhibitor's group is in square brackets", "r²SCAN+rVV10": {"reaction_energy_with_the_by_product_in_the_gas_eV": -0.98}, "notes_on_the_results": {"doubts": ["The search met a form of the layer that lies 0.20 eV below the one that it was given, and its energies count from that."]}}], "notes_on_the_results": {"doubts": ["A proton of the surface has already moved in the bound state, from which no path was searched, so a barrier from it is an upper limit, and a rate that waits on it a lower one.", "Other bonds changed too, or an inhibitor was pushed up, and the energies include that."]}}}, "comparison": {"about": "These are calculated steps on ideal slabs, and no forecast of whether or where a film grows, even where the methods agree. A rule that we built on such steps called 22 of 50 published cases of selective deposition rightly (44%), where always saying “no selectivity” gets 25. What follows comes from the same states as the rates above. The precursor's uptake is how often an empty site gains it for at least a second. Where the bound molecule stays that long, every collision is assumed to count, less any that a calculated saddle before that state turns back. Otherwise it's the collisions times the chance of its likeliest reaction that leaves its central atom there. It has a range where a product can fall back or carry that atom off, or where the whole molecule, if it ignored its neighbours, would fill most sites but leaves within a second, as the further step that uses that state up takes a second or no time. Where r²SCAN+rVV10 has a by-product leave within that second, its calculated exit is the further step, and gives no range. By our own criterion the inhibitor stays where a lone molecule takes the layer's form within 100 s at 100 Pa, and then can't return to the gas within a second. A form that loses an H to a metal, or an acidic one to a bare metallic nitride's N or a metal's adsorbed O (whose hop to the metal is assumed), stays instead unless it's over 0.2 eV uphill in free energy, with that H adsorbed or gone as H₂ at 0.1 Pa, and always where we lack the H's energy. The layer is then taken to be complete, unless heat removes one of its molecules, or takes one over the top of a scission on a metal (other than a β hydrogen's), within a second, which may only thin it, and the precursor then has no rate. Nor has it where a form that wouldn't last crosses such a top, or loses one of two fragments other than H, sooner than it returns to the gas. Otherwise, where no form stays the surface is taken to be clean, though a few molecules may still break there, and where only another form does, whose layer wasn't calculated, the precursor has no rate. A layer is full by our own cut-off on what a further molecule gains, and a missing molecule's site is as it was before the inhibitor came. Further bonds, cross-links and reactions of a molecule's leftover ligands are left out, and only a few sorts of loss were searched. A form that has given off a by-product is assumed not to return, though on a hydroxylated oxide it might, by taking a neighbouring OH's proton.", "the_inhibitor's_fate": {"Cu(111)": {"note": "These leave out a possible way of decomposing, which wasn't searched.", "r²SCAN+rVV10": ["stays", "stays", "stays"], "rev-vdW-DF2": ["stays but may not fill its layer", "stays but may not fill its layer", "stays but may not fill its layer"], "optB88-vdW": ["stays", "stays", "stays but may not fill its layer"]}, "HfO₂": {"r²SCAN+rVV10": ["stays", "stays", "stays"], "rev-vdW-DF2": ["stays", "stays", "stays"], "optB88-vdW": ["stays", "stays", "stays"], "HSE06-D3(BJ)": ["stays", "stays", "stays"], "ωB97M-V": ["stays", "stays", "stays"]}}, "log10_of_the_precursor's_uptake_on_Cu(111)_over_that_on_HfO₂": {"without the inhibitor": {"r²SCAN+rVV10": ["-3.0 to 0.0", "-5.5 to 0.0", "-7.2 to 0.0"], "rev-vdW-DF2": ["-8.8 to 0.0", "-10.2 to 0.0", "-11.1 to -0.1"], "optB88-vdW": ["-8.1 to 0.0", "-9.6 to 0.0", "-10.6 to 0.0"], "spread": [5.8, 4.7, 3.9]}}, "at_250_C": {"the inhibitor": "By r²SCAN+rVV10, on Cu(111) the inhibitor stays, and on HfO₂ it stays. On Cu(111) the layer's form lasts only if the H that it loses is carried off. On Cu(111) the layer may decompose far sooner than calculated, by a scission that wasn't searched. On HfO₂ one more molecule would still lower the free energy, by up to 0.8 eV, so a real layer may be denser, and may block better. The film's own surface is like HfO₂, so in this model further doses of the inhibitor would fare on the film as they do there.", "without the inhibitor": "By r²SCAN+rVV10, on Cu(111) the precursor is taken up by reacting (HfCl₄ → HfCl₃* + Cl*), at about 10^-1 s⁻¹, or at about 10^4 s⁻¹ if that product, which can fall back, is used up at once. On HfO₂ the precursor binds by 2.8 eV and stays, and is assumed to be taken up at every collision, which is an upper limit, as any barrier on its way in is left out. Its calculated uptake is left undecided between the two by all 3 methods."}}, "run_times": {"about": "Measured hours of all the calculations that this pair draws on, most of which other records share. A card is a GPU.", "programs": ["dft", "dft", "PET-MAD-S 1.6.0", "dft-python", "simple-dftd3 1.7"], "r²SCAN+rVV10": {"core_hours": 1901.88}, "rev-vdW-DF2": {"core_hours": 360.75}, "optB88-vdW": {"core_hours": 365.35}, "HSE06-D3(BJ)": {"core_hours": 9.42, "card_hours": 0.38}, "ωB97M-V": {"core_hours": 29.56, "card_hours": 1.04}, "searches, and other runs": {"core_hours": 1495.86, "card_hours": 0.33}}}